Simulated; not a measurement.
{"formula": "YCuO2", "space_group": "R-3m", "property": "effective masses", "method": {"name": "r²SCAN without spin–orbit coupling or phonons, as the bare bands' conductivity masses, averaged over each edge's carriers at 300 K", "program": "The DFT code and BoltzTraP2 26.3.1"}, "notes": ["A carrier's mass is the harmonic mean over directions.", "The distance to the next band is the least at one k-point, among the states within 0.1 eV of the edge.", "Coordinates of k are in the reciprocal axes of the conventional cell.", "The remaining notes are on the crystal's structure and ground state.", "r²SCAN binds monovalent Cu in oxides too weakly against divalent Cu and the metal, by about 0.1 eV for each Cu atom in our test against measurement. So it makes Cu₂O unstable against CuO and Cu, though the real one is stable.", "r²SCAN puts Cu's and Ag's filled d levels too high, so such a compound's gap is typically 0.8 to 1.5 eV too narrow, and can close."], "caution": "Some of these results are doubtful; see the notes after them.", "structure": {"cell": {"a": 3.533, "c": 17.001}, "sites": [["Y", "3a", 0, 0, 0], ["Cu", "3b", 0, 0, 0.5], ["O", "6c", 0, 0, 0.3936]], "relaxed_in": "r²SCAN", "starting_structure": "a calculated one from the Materials Project"}, "values": {"electron_mass_mₑ": 0.71, "electron_masses_by_direction_mₑ": {"in the ab plane": 0.66, "along c": 0.82}, "electron_density_of_states_mass_mₑ": 1.6, "effective_density_of_conduction_states_at_300_K_per_cm3": 5.3e+19, "conduction_bottom_at": "zone-boundary point k = (0.5, 0, 0.5)", "distance_to_the_next_conduction_band_eV": 1.64, "hole_mass_mₑ": 3.2, "hole_masses_by_direction_mₑ": {"in the ab plane": 2.3, "along c": 11}, "hole_density_of_states_mass_mₑ": 13, "effective_density_of_valence_states_at_300_K_per_cm3": 1.2e+21, "valence_top_at": "near k = (0.36, 0.29, 0.5)", "distance_to_the_next_valence_band_eV": 0.18}, "ground_state": {"method": "r²SCAN", "program": "dft", "energy_above_hull_meV_per_atom": 21, "magnetic_order": "none"}, "notes_on_the_results": {"on_the_method": {"known_error": "We have no test on bands as narrow as its holes', whose masses depend strongly on the functional, and whose real carriers often hop as small polarons, while in our tests the electrons' masses of 12 semiconductors were 8% off HSE06's."}}, "run_times": {"this_property": ["r²SCAN single point with band energies, 6 runs (4 atoms, 196 k-points): from 3 s (bands at 98 k-points) to 7 s (bands at 320 k-points) on 4 vCPUs, summing to 29 s.", "BoltzTraP2, band interpolation and Boltzmann transport (4 atoms, 4 bands, 613 irreducible k-points): 18 s on 4 vCPUs (Intel Xeon).", "Together these used 3.1 vCPU-minutes."]}}